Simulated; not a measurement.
{"formula": "Y3SnC", "space_group": "Pm-3m", "property": "electron–phonon coupling and superconductivity", "method": {"name": "Harmonic phonons and their coupling to the electrons by linear response in r²SCAN, without spin–orbit coupling, and then the isotropic Eliashberg equations, with an assumed μ* of 0.13, the conventional value (arXiv:cond-mat/9604124), which we take at the phonons' root mean square energy", "program": "dft", "known_error": "In our tests on 39 superconductors it gave 0.3 to 5.5 times the measured transition temperature, and typically 1.3 times, on 20 its λ was typically 1.5 times the value inferred from experiment, and a few metals that hardly superconduct, or don't, got transitions of up to 12 K."}, "notes": ["The mesh of phonons stands for a supercell 15 Å wide. The electrons' smearing of 0.4 eV, with which the phonons were calculated, can hide a weak charge-density wave. For the sums over the Fermi surface, the phonons and their coupling were interpolated onto a much denser mesh.", "A transition temperature of zero means that none was found down to 0.1 K."], "caution": "Some of these results are doubtful; see the notes after them.", "values": {"electron_phonon_coupling_lambda": 0.27, "lambda_by_the_element_that_moves": {"Y": 0.19, "Sn": 0.04, "C": 0.04}, "three_lowest_branches_share_of_lambda_percent": 18, "most_strongly_coupled_share_of_the_zone_that_gives_half_of_lambda_percent": 40, "superconducting_temperature_K": 0.0, "superconducting_temperature_at_other_mu_star_K": {"0.10": 0, "0.16": 0}, "superconducting_temperature_anisotropic_K": 0.0, "sommerfeld_coefficient_with_phonon_enhancement_mJ_per_K2_per_mol_of_formula_units": 6.6, "states_of_both_spins_at_fermi_level_per_eV_per_atom": 0.44, "plasma_energy_eV": 3.1, "root_mean_square_fermi_speed_1e6_m_per_s": 0.45, "coupling_weighted_logarithmic_mean_phonon_energy_meV": 18, "coupling_weighted_root_mean_square_phonon_energy_meV": 26, "lambda_times_mean_square_phonon_energy_meV2": 180, "phonon_energy_below_which_half_of_lambda_lies_meV": 17, "highest_phonon_energy_meV": 63}, "structure": {"cell": {"a": 4.887}, "sites": [["Y", "3c", 0, 0.5, 0.5], ["Sn", "1a", 0, 0, 0], ["C", "1b", 0.5, 0.5, 0.5]], "relaxed_in": "r²SCAN", "starting_structure": "a calculated one from the Materials Project"}, "ground_state": {"method": "r²SCAN", "program": "dft", "energy_above_hull_meV_per_atom": 0, "magnetic_order": "none"}, "notes_on_the_results": {"notes": ["With an eighth of the points on the mesh for the Fermi surface, λ comes out 2% higher. The full mesh's density of states is within 3% of the converged one. The phonons' own mesh wasn't refined. The phonons were calculated directly at none of the wavevectors that would double the primitive cell, so an instability there could be missed."]}, "run_times": {"this_property": ["r²SCAN single point, 2 runs (5 atoms): 4 s (5×5×5 k-mesh) and 6 s (686 k-points) on 4 vCPUs (AMD EPYC).", "r²SCAN relaxation (5 atoms, 500 k-points, 2 steps): 6 s on 4 vCPUs (AMD EPYC).", "r²SCAN DFPT electron–phonon coupling with its ground state, Boltzmann resistivity and Eliashberg equations (5 atoms, 6×6×6 k-mesh, 3×3×3 q-mesh, 18×18×18 fine k- and q-mesh): 3.9 min on 16 vCPUs (AMD EPYC).", "Together these used 63 vCPU-minutes."]}}